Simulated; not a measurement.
{"formula": "Rb5SbO5", "space_group": "C2", "property": "elastic stiffness", "method": {"name": "r²SCAN, from the stresses under strains of about 1% with the atoms relaxed, at 0 K", "program": "dft", "known_error": "In our tests of r²SCAN on semiconductors and insulators without moments, the bulk modulus was typically 6% from the measured one (167 crystals), and the shear modulus 4%, mostly too high (57)."}, "notes": ["The constants are the independent ones, in Voigt's notation, with x along a and y in the plane of a and b.", "The first three moduli are a polycrystal's, as Hill's means of Reuss's and Voigt's bounds, and they give the sound speeds and the Debye temperature. The hydrostatic bulk modulus is a single crystal's, in the limit of zero pressure. The minimum conductivity is Cahill's estimate of what vibrations alone would carry in the same solid fully disordered, at high temperature, and isn't the crystal's.", "An elastically stable crystal can still have unstable vibrations.", "The values leave out spin–orbit coupling.", "The remaining notes are on the crystal's structure and ground state.", "The gap in r²SCAN is typically 20 to 30% too narrow, by our tests."], "caution": "The crystal's structure or ground state is in some doubt; see the notes after the results.", "structure": {"cell": {"a": 11.802, "b": 5.932, "c": 7.21, "beta": 110.4}, "sites": [["Rb", "2a", 0, 0, 0], ["Rb", "4c", 0.161, 0.4294, 0.3258], ["Rb", "4c", 0.194, 0.4113, 0.8076], ["Sb", "2b", 0, 0.9385, 0.5], ["O", "2b", 0, 0.2632, 0.5], ["O", "4c", 0.1253, 0.8862, 0.3772], ["O", "4c", 0.1264, 0.8669, 0.7634]], "relaxed_in": "r²SCAN", "starting_structure": "a calculated one from the Open Quantum Materials Database"}, "values": {"bulk_modulus_GPa": 29.1, "shear_modulus_GPa": 12.1, "young_modulus_GPa": 32.0, "poisson_ratio": 0.32, "elastically_stable": true, "elastic_constants_GPa": {"C11": 64.2, "C12": 30.3, "C13": 10.3, "C22": 38.7, "C23": 20.0, "C33": 43.3, "C44": 7.8, "C55": 15.4, "C66": 17.0, "C15": 8.2, "C25": 1.1, "C35": -4.7, "C46": 2.8}, "density_g_per_cm3": 4.42, "hydrostatic_bulk_modulus_GPa": 28.5, "bulk_modulus_bounds_GPa": [28.5, 29.7], "shear_modulus_bounds_GPa": [10.6, 13.7], "universal_anisotropy_index": 1.6, "bulk_over_shear_modulus": 2.39, "young_moduli_along_x_y_z_GPa": [36.7, 18.9, 30.9], "linear_compressibilities_along_x_y_z_per_TPa": [7.46, 11.8, 15.9], "longitudinal_sound_speed_km_per_s": 3.2, "transverse_sound_speed_km_per_s": 1.66, "mean_sound_speed_km_per_s": 1.86, "debye_temperature_K": 199, "minimum_lattice_thermal_conductivity_W_per_m_K": 0.47}, "ground_state": {"method": "r²SCAN", "program": "dft", "energy_above_hull_meV_per_atom": 56, "magnetic_order": "none"}, "notes_on_the_results": {"notes": ["The remaining notes are on the crystal's structure and ground state.", "The crystal lies 56 meV per atom above another structure of this formula, one built by analogy with a form of Na₅TaO₅, in space group C2/c."]}, "run_times": {"this_property": ["r²SCAN relaxation in a fixed cell for the elastic constants, 9 runs (11 atoms, 72 k-points): from 13 s (3 steps) to 25 s (5 steps) on 16 vCPUs (Intel Xeon), summing to 3.0 min."]}}